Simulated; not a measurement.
{"formula": "Ti4AuSbN2", "space_group": "P-6m2", "property": "magnetic moments under pressure", "method": {"name": "r²SCAN, from cells of slightly less and more volume with the shape and atoms relaxed, at 0 K", "program": "dft", "known_error": "In our tests of r²SCAN on three strongly magnetic metals, the net moment's fall with pressure was within 12% of the measured one in two of them, but three times too small in YFe₂, and in 29 crystals whose d ln m/d ln V was 1 or more, another meta-GGA found no magnetic order in half, and typically differed by a factor of two in the rest."}, "notes": ["The values leave out spin–orbit coupling."], "caution": "The crystal's structure or ground state is in some doubt; see the notes after the results.", "values": {"log_moment_slope_with_log_volume": null, "hydrostatic_bulk_modulus_GPa": 163}, "structure": {"cell": {"a": 3.132, "c": 13.103}, "sites": [["Ti", "2g", 0, 0, 0.3317], ["Ti", "2h", "1/3", "2/3", 0.1668], ["Au", "1a", 0, 0, 0], ["Sb", "1d", "1/3", "2/3", 0.5], ["N", "2i", "2/3", "1/3", 0.248]], "relaxed_in": "r²SCAN", "starting_structure": "a calculated one from the Open Quantum Materials Database"}, "ground_state": {"method": "r²SCAN", "program": "dft", "energy_above_hull_meV_per_atom": 121, "magnetic_order": "ferromagnetic", "kind_of_order_is_decided_in_this_method": false}, "notes_on_the_results": {"notes": ["With 2% less and more volume (steps of 0.02 in ln V), and the shape and atoms relaxed, in the same magnetic order, the pressure changes by +3.51 and −3.00 GPa, which is a bulk modulus of 163 GPa. Each 1% of volume changes a by 0.37% and c by 0.26%.", "The moments are too weak for a slope, at 0.029 μB per atom. From the squeezed cell to the stretched one, the integral of the spin density's size is 0.000, 0.029 and 0.096 μB per atom.", "The remaining notes are on the crystal's structure and ground state.", "The magnetic order is undecided, since the lowest states are too close to rank with confidence. DFT often gives a metal weak moments that the real one lacks, so this one's may not be real."]}, "run_times": {"this_property": ["r²SCAN relaxation in a fixed cell, 6 runs (8 atoms, 1,024 k-points, spin-polarised): from 38 s (3 steps) to 3.3 min (8 steps) on 16 vCPUs (Intel Xeon), summing to 7.5 min."]}}